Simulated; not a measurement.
{"subject": "Diffusion of one V adatom on bare cubic TaN(100), distorted", "series": ["Adatoms on bare cubic TaN(100), distorted, in which the adatom changes", "V adatoms on bare faces of compounds and semiconductors, in which the substrate changes"], "substrate": "The cell has Ta₄₈N₄₈ and one adatom, in 12.41 × 12.41 Å at 90°, and is 20.4 Å high. The slab was cut from the bulk crystal, with 3 atomic layers. The lowest is held at the bulk's places. The best arrangements from annealing with the learned potential PET-MAD-S were at most 0.01 eV lower in DFT. Its lattice constants are r²SCAN+rVV10's. Real cubic TaN has vacancies. This perfect, thin slab distorts, which in r²SCAN+rVV10 lifts one top N in four and lowers the energy by about 0.17 eV for each top Ta. That pattern is this cell's, not a measured one, and another functional or an adsorbate can change it. The clean slab was relaxed in each semilocal method, also from one random shake, which found nothing lower by over 0.02 eV.", "method": {"rev-vdW-DF2": "Plane-wave PAW in the DFT code, with a cutoff of 510 eV (the middle of a smooth one), 3 × 3 k-points centred on Γ, Gaussian smearing of 0.15 eV extrapolated to zero, and a dipole correction. Spin is collinear, with a free moment. Each site and saddle is converged to 0.03 eV/Å on DFT's own forces, and each saddle's DFT curvature along its path is negative or nearly zero, unless a doubt says otherwise. Forces had an SCF tolerance of 1e-6 eV an atom, which is looser than the default. Each energy had the default, and the program's search for lower electronic states. In a magnetic slab that search keeps the order of the slab's moments.", "r²SCAN+rVV10": "Converged in the same way in the same cell, with a cutoff of 510 eV. Its points began at rev-vdW-DF2's, and it had no search of its own for other sites or paths.", "RPBE": "Converged in the same way in the same cell, with a cutoff of 510 eV. Its points began at rev-vdW-DF2's, and it had no search of its own for other sites or paths.", "search": "The learned potential PET-OMat-S v1.0.0, corrected to this case's 454 rev-vdW-DF2 points, proposed the structures. From 21 unlike places it found 36 sites and traced 64 paths between sites. Exchange with the surface's atoms isn't covered. Every energy here is DFT's, but which sites a saddle joins, and the stability of each point in other directions, rest on that corrected potential.", "left_out": "The energies have no zero-point or thermal part, and no spin–orbit coupling. The cell is neutral, and the surface has no defects but those named."}, "known_errors": ["Against 87 measured barriers on flat faces, mostly of metals, r²SCAN+rVV10's median error is 26% (0.08 eV), more often too high than too low, which misses our mark of 20%. Between cases that share an adatom or a substrate and differ by over 0.1 eV, it has the right order in 169 of 186 pairs, with a mean error of 47% of the mean difference. The measurements have errors too, and those of different laboratories sometimes differ severalfold. Only 9 of them aren't on metals (Ge(001), Si(001), TiO2(110), graphene), and there the median error is 31% (0.09 eV), or 26% in PBEsol.", "Against 26 measured adsorption energies of metal atoms, nearly all on metals, r²SCAN+rVV10's median error is 26% (0.53 eV; always guessing the measured median gives 15%), and it binds too strongly in 21. That misses our mark of 10%.", "A harder search from other starts, begun on another potential, was made for 19 random cases of this sort (4 slower ones, on the less symmetric faces above all, had not ended, and may do worse). It changed 1 of 18 barriers by over 0.03 eV (+0.12 eV), and 3 more had a value in only one of the searches. Rearranged structures are only met by chance, and it met one over 0.1 eV below the usual search's lowest in 4 of those cases. In one its lowest site was 0.1 eV (3%) lower.", "Thicker or wider slabs of this sort weren't tried with an adatom."], "meanings": "An adsorption energy is from the clean slab and the free atom, and is negative where the atom binds. A barrier for hopping is the highest saddle on the lowest route that was found from the adatom's lowest site to a copy of it, less that site's energy. A structure counts as rearranged, and not as a site, if an atom of the slab has left its place, or if the adatom lies over 2 Å below where it would touch the slab from above (by covalent radii).", "doubts": ["Some of these results are doubtful; see the notes after them."], "energies_eV": {"adsorption energy in the rearranged structure": {"rev-vdW-DF2": -4.093}}, "not_found": ["rev-vdW-DF2 has no barrier for hopping in the easiest direction, as its search ended with no route whose site and highest saddle it had both matched to converged ones.", "The adsorption energy isn't given in rev-vdW-DF2, r²SCAN+rVV10 and RPBE, as atoms of this thin slab's middle layer have come off the held one."], "sites_and_saddles_in_rev-vdW-DF2": {"lowest site": {"nearest_neighbours_A": "1 N at 1.96, 1 N at 2.00, 1 Ta at 2.44, 1 Ta at 2.47", "height_over_the_clean_slab's_outermost_atom_A": 1.42, "most_displaced_atom_of_the_slab": "N, by 1.40 Å, with its neighbours 1 V at 1.96, 1 Ta at 2.10, 1 Ta at 2.13, 1 Ta at 2.22 Å", "adatom's_Bader_charge_e": 0.74, "adatom's_Hirshfeld_moment_muB": 0.0, "change_in_the_work_function_eV": -0.03, "atoms_around_the_adatom_A": "V 0.00 0.00 0.00; N -1.76 0.67 -0.52; N 1.83 -0.61 -0.51; Ta 0.34 -1.53 -1.88; Ta -0.25 1.62 -1.85; Ta 2.48 1.25 -1.31; Ta -2.46 -1.07 -1.54; N -1.43 -3.00 -1.80; N 1.52 3.15 -1.70; Ta -3.09 1.67 -1.81; Ta 3.20 -1.53 -1.79; N 1.70 -3.21 -1.68; N -1.58 3.34 -1.75; Ta -1.50 0.04 -3.85"}, "rearranged structure": {"energy_over_the_lowest_site_eV": -0.303, "nearest_neighbours_A": "1 N at 1.78, 2 Ta at 2.53, 2 Ta at 2.98", "height_over_the_clean_slab's_outermost_atom_A": 1.31, "most_displaced_atom_of_the_slab": "N, by 1.64 Å, with its neighbours 1 V at 1.78, 2 Ta at 2.04 Å", "adatom's_Bader_charge_e": 0.56, "adatom's_Hirshfeld_moment_muB": 0.0, "change_in_the_work_function_eV": -0.03, "atoms_around_the_adatom_A": "V 0.00 0.00 0.00; N 1.77 0.00 -0.22; Ta -0.97 1.57 -1.74; Ta -0.97 -1.57 -1.74; Ta 2.03 -1.46 -1.61; Ta 2.03 1.46 -1.61; N -2.62 0.00 -1.67; N 0.61 3.14 -1.51; N 0.61 -3.14 -1.51; Ta 0.67 0.00 -3.67"}}, "clean_surface": {"work_function_eV": {"rev-vdW-DF2": 3.69, "r²SCAN+rVV10": 3.33, "RPBE": 3.24}, "top_layer's_d_band_centre_from_the_Fermi_level_eV": {"rev-vdW-DF2": {"Ta": 0.46}}, "largest_Hirshfeld_moment_of_an_atom_muB": {"rev-vdW-DF2": 0.0, "r²SCAN+rVV10": 0.34, "RPBE": 0.0}}, "free_atom": {"moment_muB": {"rev-vdW-DF2": 5.0, "r²SCAN+rVV10": 5.0, "RPBE": 5.0}, "has_fractional_occupations_in": ["rev-vdW-DF2"], "note": "Each is that method's lowest state, while the real atom has 3 unpaired electrons (by ASE's table)."}, "notes_on_the_results": {"doubts": ["The search met a structure in which the atom has gone beneath the surface, or displaced or reacted with its atoms, and which is 0.30 eV lower in rev-vdW-DF2. So any barriers are those of a metastable adatom, and the barrier to that structure, which wasn't calculated, may be lower.", "The clean slab is magnetic in r²SCAN+rVV10 (up to 0.34 μB on an atom), but not in rev-vdW-DF2 and RPBE. That magnetism may be an error of the functional, which its values then carry."]}, "run_times": ["r²SCAN+rVV10 relaxation of a clean slab (96 atoms): 7,028 s on 16 vCPUs (AMD EPYC).", "rev-vdW-DF2 relaxation of a clean slab, 2 runs (96 atoms): 578 to 790 s each on 16 vCPUs (AMD EPYC).", "search for sites and paths on the learned potential PET-OMat-S v1.0.0 (97 atoms): 666 s on 8 vCPUs (AMD EPYC).", "rev-vdW-DF2 single points that steer the search in the DFT code, 66 runs (97 atoms): 14 to 46 s each on one H100.", "search for sites and paths on the learned potential PET-OMat-S v1.0.0, corrected to the DFT points so far, 17 runs (97 atoms): 1,181 to 16,999 s each on 16 vCPUs (AMD EPYC, Intel Xeon).", "rev-vdW-DF2 points that settle a minimum, and its search for lower states, in the DFT code, 23 runs (97 atoms): 73 to 168 s each on one H100.", "rev-vdW-DF2 points that settle a saddle, and its search for lower states, in the DFT code, 34 runs (97 atoms): 60 to 347 s each on one H100.", "rev-vdW-DF2 single point of a clean slab, with the search for lower states, in the DFT code (96 atoms): 542 s on 16 vCPUs (AMD EPYC).", "rev-vdW-DF2 states of a free atom in the DFT code (1 atoms): 82 s on 8 vCPUs (AMD EPYC).", "r²SCAN+rVV10 single point of a clean slab, with the search for lower states, in the DFT code (96 atoms): 89 s on one H100.", "r²SCAN+rVV10 states of a free atom in the DFT code (1 atoms): 96 s on 8 vCPUs (AMD EPYC).", "r²SCAN+rVV10 points that settle a minimum, and its search for lower states, in the DFT code (97 atoms): 213 s on one H100.", "RPBE relaxation of a clean slab, 2 runs (96 atoms): 728 to 980 s each on 16 vCPUs (AMD EPYC).", "RPBE single point of a clean slab, with the search for lower states, in the DFT code (96 atoms): 894 s on 16 vCPUs (AMD EPYC).", "RPBE states of a free atom in the DFT code (1 atoms): 34 s on 8 vCPUs (AMD EPYC).", "RPBE points that settle a minimum, and its search for lower states, in the DFT code (97 atoms): 130 s on one H100."]}